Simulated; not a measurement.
{"formula": "Dy2Al", "space_group": "Pnma", "property": "optical response and colour of a metal", "method": {"name": "r²SCAN", "program": "our DFT code", "known_error": "In our tests on 21 metals, its reflectance near 633 nm missed the measured one by 4 percentage points in the median, but by 19 to 28 in copper, TiN and AuAl₂, and in an earlier test by 38 in VN."}, "notes": ["The spectrum is that of independent particles, without local fields or spin–orbit coupling. The free electrons' damping isn't calculated, but taken as 0.1 eV. The transitions between bands are smeared by 0.1 eV, and their lifetimes, which would smooth peaks and dips, are left out.", "A reflectance is a flat surface's at normal incidence, and the colour is that of its mirror reflection in daylight. They and ε are means over polarisations. The film is free-standing and has that mean ε, and the sunlight is AM1.5G. The sphere is far smaller than the wavelength, and a value for a range is a mean over photon energy. The dip is the lowest clear local minimum from 390 to 750 nm, and its place is only rough.", "The 4f electrons of Dy are held in the core, so every transition from or to them is missing.", "The lowest plasmon is taken as the first energy at which ε₁ rises through zero with an ε₂ under 2, or under 5 if that zero is sharp. The strongest peak of energy loss can lie far higher. Over 8 eV ε₁ often grazes zero, so the plasmon can be many eV wide, and another zero could have counted. Its energy hasn't been tested against measurement.", "The remaining notes are on the crystal's structure and ground state.", "Dy is calculated as trivalent, with its 4f electrons held in the core, so their moment and levels are left out. Its PAW file is pslibrary's, regenerated with an added f projector that was set by agreement with VASP."], "caution": "The crystal's structure or ground state is in some doubt; see the notes after the results.", "values": {"unscreened_plasma_energy_of_free_electrons_eV": 2.47, "least_unscreened_plasma_energy_over_polarisations_eV": 2.16, "polarisation_of_plasmon_and_onset": "along c", "lowest_plasmon_eV": 13.08, "interband_onset_eV": null, "reflectance_percent": {"450 nm": 48, "550 nm": 52, "633 nm": 52, "650 nm": 53}, "permittivity_at_633_nm": {"ε1": 0.08, "ε2": 19}, "dip_in_reflectance": {"wavelength_nm": 440, "reflectance_percent": 47}, "interband_ε2": {"0.5 eV": 52, "0.75 eV": 41, "1 eV": 35, "1.25 eV": 33, "1.5 eV": 24, "2 eV": 19, "3 eV": 14, "5 eV": 5.1}, "colour_CIELAB": {"L*": 78, "a*": -2, "b*": 4, "C*": 5}, "sunlight_absorbed_by_an_opaque_piece_percent": 44, "daylight_through_a_10_nm_film_percent": 25, "width_of_hyperbolic_range_eV": 0.0, "absorption_of_a_small_sphere_in_water_um2_per_um3": {"400 to 700 nm": 17, "700 to 1350 nm": 5.3}, "mean_interband_ε2_from_800_to_2500_nm": 36}, "structure": {"cell": {"a": 6.536, "b": 5.088, "c": 9.417}, "sites": [["Dy", "4c", 0.0255, 0.25, 0.2091], ["Dy", "4c", 0.1909, 0.25, 0.5737], ["Al", "4c", 0.2109, 0.25, 0.8972]], "relaxed_in": "r²SCAN", "starting_structure": "a calculated one from the Materials Project"}, "ground_state": {"method": "r²SCAN", "program": "our DFT code", "energy_above_hull_meV_per_atom": 0, "magnetic_order_without_4f_moments": "none"}, "notes_on_the_results": {"notes": ["The free electrons' plasma energy is 2.47 eV (2.4 along a, 2.2 along b and 2.8 along c). The plasmon is given for light polarised along c, where the crystal conducts best. That polarisation's ε₁ first rises through zero at 0.75 eV, but with an ε₂ of 36 that is too damped to count as a plasmon. The lowest zero that is sharp, or has little loss, is the plasmon at 13.08 eV.", "For light polarised along c, the ε₂ of the transitions between bands is already over 1 at 0.3 eV, the lowest energy that is looked at, so no onset is given. A clear window, in which it stays under 1 just above the plasmon, is looked for only where the plasmon lies under 5 eV.", "At 633 nm, by axis, ε is −0.42 + 18i along a, 1.4 + 17i along b and −0.73 + 21i along c. Depending on the polarisation, it reflects 53% along a, 50% along b and 55% along c, a contrast of 5 points.", "The absorption of a small sphere of it in water has no strong, clear peak between 0.5 and 5 eV, but rises to 103 μm² per μm³ by 5 eV. The sphere's plasmon needs ε₁ near −3.5 and a small ε₂.", "From 1.78 eV to 2.32 eV, ε₁ is negative for one polarisation and positive for another, and that is the widest of several such stretches. But to count as hyperbolic it has to be larger in size than ε₂ in both, and no such range is 0.05 eV wide. Within that stretch it comes nearest at 2.01 eV, where ε is −0.19 + 18i along a, 1.3 + 17i along b and −1.6 + 21i along c.", "The remaining notes are on the crystal's structure and ground state.", "Learned potentials relaxed some other structures of this formula and put them higher, and DFT didn't calculate them, so one may still be lower."]}, "run_times": {"this_property": ["Our DFT code, r²SCAN single point with independent-particle optics (12 atoms, 210 k-points, 127 empty bands): 34 min on 4 vCPUs (AMD EPYC)."]}}